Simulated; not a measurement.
{"formula": "Mg5ZnO6", "space_group": "C2/m", "property": "point defect", "of": {"defect": "Zn vacancy"}, "method": {"name": "HSE06 supercell at one k-point, with the atoms held where r²SCAN left them after a search in PBEsol, and corrected for its size", "program": "VASP 6.6.1, with our DFT code for the band gap and the permittivities, and pydefect 0.10.1 for the correction", "known_error": "This sort of defect wasn't checked systematically, but donors' levels deeper than 0.1 eV were 0.3 eV from measured ones on average, and anion vacancies' 0.5 eV; it binds localised holes less deeply than our study in r²SCAN, by up to 2 eV in the widest gaps."}, "notes": ["Charges from +4 to −2 were calculated, in a supercell of 96 atoms whose images lie 10.3 Å apart. There, at one mean-value k-point, away from Γ, VASP relaxed 35 defect structures with PBEsol, and then, with r²SCAN, the best at each charge that the defect held. A relaxation stops, often at its first step in the second functional, once it is predicted to gain under 4 meV more in the first or 8 meV in the second, and that gain is counted. One that runs out of steps may have up to 50 meV left. The size correction (after Kumagai and Oba) uses a static permittivity of 11.3 to 11.4 by axis.", "At a charge of 0 or above, the vacancy's holes can bond the anions around it in many ways. So further starting structures brought those anions together, or moved one towards the empty site. The most promising new structures, if any, were also relaxed in r²SCAN, and count where it finds them clearly lower. A still lower one isn't ruled out.", "Only the nearest neighbours are listed, so longer bonds may be left out.", "The remaining notes are on the crystal's structure and ground state.", "The gap in r²SCAN is typically 20 to 30% too narrow, by our tests."], "caution": "Some of these results are doubtful; see the notes after them.", "values": {"host_band_gap_eV": 5.5, "stable_charges": null, "transition_levels": [{"charges": "+2/-1", "above_valence_band_eV": null, "below_conduction_band_eV": null}, {"charges": "-1/-2", "above_valence_band_eV": 0.7, "below_conduction_band_eV": 4.8}]}, "structure": {"cell": {"a": 5.164, "b": 8.94, "c": 5.163, "beta": 109.51}, "sites": [["Mg", "2a", 0, 0, 0], ["Mg", "4g", 0, 0.3346, 0], ["Mg", "4h", 0, 0.1669, 0.5], ["Zn", "2d", 0, 0.5, 0.5], ["O", "4i", 0.2467, 0, 0.7535], ["O", "8j", 0.2472, 0.1687, 0.2479]], "relaxed_in": "r²SCAN", "starting_structure": "a calculated one from the Alexandria database"}, "ground_state": {"method": "r²SCAN", "program": "our DFT code", "energy_above_hull_meV_per_atom": 15, "magnetic_order": "none"}, "notes_on_the_results": {"notes": ["VASP then ran HSE06 on four of the defect's structures and on the perfect cell, with the atoms held. Those are the states that were stable in r²SCAN or might become so, and the hybrid hasn't tested any other charge. The valence-band top is the perfect cell's highest level, moved by r²SCAN's step from its k-point to the true top, and the gap of 5.5 eV is HSE06's by our DFT code.", "As the Fermi level rises through the gap, the defect's charge seems to go from +2 to −1, then −2. (+2/−1) isn't settled: at a charge of 0, a further hole may well be held like the one before it, but this method can't show by how much. Whatever that state's energy, the charges +1 and −1 cross 0.16 eV above the valence-band top and 5.34 eV below the conduction-band bottom, so the acceptor level is at least that deep. The charge of +2 may not be stable at all, since the state at a charge of 0 may lie lower. (−1/−2) lies 0.70 eV above the valence-band top and 4.80 eV below the conduction-band bottom.", "Counting from the valence-band top, the study from r²SCAN's energies, in the same gap, has (0/−1) not settled; (−1/−2) at 1.48 eV. That study's energy at a charge of −1 isn't plain r²SCAN's, whose self-interaction tends to spread a carrier. The trapped hole's energy is taken from its orbital, as calculated in the same structure without that carrier.", "At a charge of −2, its 6 nearest O (at first 2.13 Å away) move about 0.1 Å outwards. At a charge of −1, with one unpaired electron and 69% of the atoms' spin on one O, its 6 nearest O (at first 2.13 Å away) move about 0.1 Å outwards. At a charge of +2, one O atom nearby moves 1.8 Å, into the empty site, and then has 2 O at 1.50 Å.", "At a charge of +1, HSE06 leaves a force of 1.6 eV/Å, net of any in the perfect cell, on an atom of a localised state that misses being stable by 0.20 eV, so that state might gain up to some tenths of an eV by relaxing. With self-interaction taken out, the study in r²SCAN traps a hole 1.48 eV from the valence-band top, at a charge of −1. Methods can differ by half an eV or more on such a carrier, even on one structure.", "These further numbers aren't settled. By HSE06's own states, at +2, +1, −1 and −2, (+2/−1) lies 0.26 eV above the valence-band top.", "The study in r²SCAN has these doubts, which the hybrid hasn't tested. With the Fermi level at the valence-band top, Mg on Zn's site and a distant vacancy of Mg together cost 0.7 eV less, so there this vacancy may turn into such a pair.", "HSE06 often makes so wide a gap too narrow, by a few tenths of an eV or, in the widest, by over 2 eV, so levels may lie further from one edge or both than is given, and one just inside the true gap may be missed."]}, "run_times": {"this_property": ["Our DFT code, r²SCAN single point (12 atoms, 84 k-points): 6 s on 4 vCPUs (AMD EPYC).", "Our DFT code, HSE06 single point with band energies (12 atoms, 60 k-points, bands at 2 k-points): 35 s on 16 vCPUs (AMD EPYC).", "Our DFT code, r²SCAN single point with band energies (12 atoms, 192 k-points, bands at 4 k-points): 11 s on 4 vCPUs (AMD EPYC).", "Our DFT code, r²SCAN DFPT Γ-point phonons, permittivity and Born charges with their ground state (12 atoms, 84 k-points, further k-points of its own for the field's response): 22 s on 16 vCPUs (AMD EPYC).", "pydefect, finite-size charge corrections, 38 runs: 2 to 3 s each on 4 vCPUs, summing to 88 s.", "Its runs, timed or not, include those on the perfect crystal, and the semilocal search for the defect's structures."]}}